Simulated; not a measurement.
{"formula": "V6GaAl5", "space_group": "Immm", "property": "magnetic ordering temperature, exchange couplings and magnons", "method": {"name": "r²SCAN linear response, with a classical Monte Carlo", "program": "The DFT code and UppASD 6.0.2"}, "notes": ["The spins are turned slightly, with all the electrons free to relax, and the energy is mapped on E = −Σ J e·e over pairs of unit vectors, so a positive J favours parallel spins.", "The Curie–Weiss temperature is much rougher than an ordering temperature, and can have the wrong sign where couplings compete.", "A coupling's neighbours are the number of such pairs that an atom of its first site has, on average.", "An element's sites are numbered as they come in the structure.", "The remaining notes are on the crystal's structure and ground state.", "r²SCAN can give a metal moments that are too large, or that the real one lacks, and can choose the wrong order.", "r²SCAN's large moments on V made several metals' volumes over 5% too large in our tests."], "caution": "Some of these results are doubtful; see the notes after them.", "values": {"neel_temperature_K": 1170, "mean_field_temperature_K": 1740, "curie_weiss_temperature_K": -1890, "model_keeps_the_order": true, "magnon_bandwidth_meV": 626, "fastest_magnon_speed_km_per_s": 210, "mean_spins_with_what_they_induce_μB": {"V1": 1.61, "V2": 1.59}, "chief_couplings": [{"pair": "V2–V2", "distance_Å": 2.69, "neighbours": 2, "spins": "opposed", "J_meV": -103.9}, {"pair": "V2–V2", "distance_Å": 3.49, "neighbours": 1, "spins": "parallel", "J_meV": -12.2}, {"pair": "V2–V2", "distance_Å": 4.04, "neighbours": 1, "spins": "opposed", "J_meV": 9.7}, {"pair": "V2–V2", "distance_Å": 4.06, "neighbours": 1, "spins": "opposed", "J_meV": 16.1}, {"pair": "V1–V2", "distance_Å": 2.69, "neighbours": 4, "spins": "opposed", "J_meV": -98.9}, {"pair": "V1–V2", "distance_Å": 3.48, "neighbours": 2, "spins": "parallel", "J_meV": -12.2}, {"pair": "V1–V2", "distance_Å": 5.34, "neighbours": 4, "spins": "opposed", "J_meV": -16.1}, {"pair": "V1–V2", "distance_Å": 5.38, "neighbours": 4, "spins": "parallel", "J_meV": 7.0}, {"pair": "V1–V1", "distance_Å": 4.04, "neighbours": 1, "spins": "opposed", "J_meV": 4.6}, {"pair": "V1–V1", "distance_Å": 4.06, "neighbours": 1, "spins": "opposed", "J_meV": 25.8}]}, "structure": {"cell": {"a": 4.097, "b": 8.102, "c": 10.456}, "sites": [["V", "4g", 0, 0.2492, 0], ["V", "8l", 0, 0.2507, 0.333], ["Ga", "2b", 0, 0.5, 0.5], ["Al", "2c", 0.5, 0.5, 0], ["Al", "4i", 0, 0, 0.168], ["Al", "4j", 0.5, 0, 0.335]], "relaxed_in": "r²SCAN", "starting_structure": "a calculated one from the Alexandria database"}, "ground_state": {"method": "r²SCAN", "program": "dft", "energy_above_hull_meV_per_atom": null, "magnetic_order": "antiferromagnetic"}, "notes_on_the_results": {"notes": ["The state that began with all its spins parallel has lost its moments, and lies 57 meV per spin above this order in r²SCAN, which is far less than parallel spins do in the model. So its spins don't follow the model, and none of these values can be relied on.", "In this calculation it is a metal.", "All of one atom's couplings add up to: V1 +437, V2 +456 meV. In such a sum each counts as positive where it favours this order. The model fades them out between 12 and 24 Å, and each sum is of the faded ones, though the chief couplings are given whole. In the model, parallel spins lie 469 meV per spin above this order, with the structure held.", "In the model this order is stable against every small turn, so no spiral, canting or other order lies lower.", "The magnons are from linear spin-wave theory without anisotropy. The long waves' speed in the slowest direction couldn't be settled. The higher magnons would be broadened by the electrons' spin flips.", "The response is on a k-mesh of 648 points, with a smearing of 0.1 eV.", "A metal's distant couplings converge slowly. In our test on 142 metals of up to 16 atoms, by the force theorem, a k-mesh 1.5 times as fine, with the couplings faded out by 36 Å, changed the mean-field temperature by a median 1%. It changed those stiffnesses and magnon speeds that we would give as values by a median 3%, and one in ten by over 14%, and it reversed the order's stability against small turns in 9 of the metals.", "The remaining notes are on the crystal's structure and ground state.", "The energy above the hull isn't given, since it didn't pass our checks."]}, "run_times": {"this_property": ["r²SCAN single point (12 atoms, 80 k-points, spin-polarised, light settings): 15 s on 4 vCPUs (AMD EPYC).", "r²SCAN single point with exchange couplings (12 atoms, 648 k-points, spin-polarised): 9.6 min on 16 vCPUs (Intel Xeon).", "UppASD, classical Heisenberg Monte Carlo temperature scan with the model's ground state and spin waves (6 spins and 5,904 couplings per cell, supercells of some thousands of spins): 7.3 min on 4 vCPUs (AMD EPYC).", "Together these used 3.1 vCPU-hours."]}}